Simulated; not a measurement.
{"formula": "Sc3Pt4Ge4", "space_group": "Immm", "property": "relaxed structure and formation energy", "method": {"name": "r²SCAN", "program": "our DFT code", "known_error": "On alloys and other crystals with few anions or none in our tests, it missed measured formation enthalpies by 0.05 eV per atom and volumes by 1.5% on average. Its competing phases and elements may have used any of our builds. Put on one zero, their energies agreed within 0.13 meV per atom in nine of ten, but about one magnetic run in fifty ended in another state."}, "notes": ["A learned potential took the relaxation's first steps, and DFT finished it. No distortion of lower symmetry was looked for, except any that an order of spins or orbitals brings, so the crystal may be unstable against one.", "The values with spin–orbit coupling rest on a further run, with no atom moved. All the others leave it out. In our tests on six compounds, our DFT code and VASP differed by 0.01 eV per atom on average in the coupling's effect on the formation energy.", "The hull is built from a list of measured and predicted phases of these elements, in the same method. Most of those were relaxed by a learned potential and then loosely by DFT, which in a few left the potential's cell as it was.", "In our tests the cohesive energies of 22 transition metals missed by 0.4 eV per atom on average, and a compound carries its elements' errors in proportion.", "The states at the Fermi level are averaged over about 0.1 eV.", "A label such as Sc1 counts that element's sites, in the structure's order.", "The formation energy is relative to hcp Sc (ferromagnetic in r²SCAN, unlike the real metal; the moments lower that metal by about 40 meV per Sc atom), fcc Pt and diamond Ge.", "Our list of phases has no other structure of this formula, so none was compared."], "structure": {"cell": {"a": 4.02, "b": 7.001, "c": 13.404}, "sites": [["Sc", "2a", 0, 0, 0], ["Sc", "4j", 0.5, 0, 0.3767], ["Pt", "8l", 0, 0.2963, 0.3278], ["Ge", "4h", 0, 0.1839, 0.5], ["Ge", "4i", 0, 0, 0.2206]], "relaxed_in": "r²SCAN", "before_relaxation": {"source": "a calculated one from the Alexandria database", "space_group": "Immm", "cell": {"a": 4.045, "b": 7.055, "c": 13.499}, "sites": [["Sc", "2a", 0, 0, 0], ["Sc", "4j", 0.5, 0, 0.377], ["Pt", "8l", 0, 0.296, 0.3278], ["Ge", "4h", 0, 0.184, 0.5], ["Ge", "4i", 0, 0, 0.2202]]}}, "values": {"formation_energy_eV_per_atom": -0.969, "energy_above_hull_meV_per_atom": 57, "cohesive_energy_eV_per_atom": 5.54, "band_gap_eV": 0.0, "states_at_fermi_level_per_eV_per_atom": 0.34, "unenhanced_sommerfeld_coefficient_mJ_per_K2_per_mol_of_atoms": 0.8, "density_g_per_cm3": 10.62, "volume_Å3_per_atom": 17.15, "magnetic_order": "none", "formation_energy_with_spin_orbit_eV_per_atom": -0.951, "band_gap_with_spin_orbit_eV": 0.0, "states_at_fermi_level_with_spin_orbit_per_eV_per_atom": 0.33, "dimensions_of_bonding": 3, "is_polar": false, "nearest_neighbours_Å": {"Pt–Ge": 2.44, "Sc–Ge": 2.9}, "neighbours": {"Sc1": "6 Ge (2 at 2.96 and 4 at 2.99 Å) and 8 Pt at 3.38 Å", "Sc2": "6 Ge at 2.90 Å, 6 Pt (4 at 2.96 and 2 at 3.09 Å) and 1 Sc at 3.31 Å", "Pt": "4 Ge (1 at 2.44, 1 at 2.52 and 2 at 2.55 Å), 3 Pt (1 at 2.85 and 2 at 2.97 Å) and 5 Sc (2 at 2.96, 1 at 3.09 and 2 at 3.38 Å)", "Ge1": "2 Pt at 2.44 Å, 1 Ge at 2.57 Å and 6 Sc (4 at 2.90 and 2 at 2.99 Å)", "Ge2": "6 Pt (2 at 2.52 and 4 at 2.55 Å) and 3 Sc (2 at 2.90 and 1 at 2.96 Å)"}, "lowest_mixture_of_other_formulas": [{"formula": "ScPtGe", "space_group": "Pnma", "share_of_atoms": 0.818, "formation_energy_eV_per_atom": -1.149, "structure_is_from": "the Materials Project"}, {"formula": "PtGe", "space_group": "Pnma", "share_of_atoms": 0.182, "formation_energy_eV_per_atom": -0.471, "structure_is_from": "the Materials Project"}], "energy_above_that_mixture_meV_per_atom": 57}, "notes_on_the_results": {"notes": ["The relaxed crystal is itself among the listed phases, one built by analogy with a form of Sc₃Ni₄Ge₄.", "No lower state came from starting with parallel or opposed spins."]}, "run_times": {"relaxation_and_ground_state": ["The learned potential PET-MAD, first guess at the structure, which DFT may not use (11 atoms): 12 s on 4 vCPUs (AMD EPYC).", "Our DFT code, r²SCAN single point, 8 runs (11 atoms): from 11 s (192 k-points, light settings) to 25 s (192 k-points, spin-polarised, light settings) on 4 vCPUs (AMD EPYC), summing to 2.6 min.", "Our DFT code, r²SCAN single point, 4 runs (22 atoms, spin-polarised, light settings): from 20 s to 26 s (both of those: 96 k-points) on 16 vCPUs (AMD EPYC), summing to 96 s.", "Our DFT code, r²SCAN relaxation (11 atoms, 192 k-points, 6 steps): 12 s on 16 vCPUs (AMD EPYC).", "Our DFT code, r²SCAN single point with band energies (11 atoms, 240 k-points, bands at 193 k-points): 17 s on 16 vCPUs (AMD EPYC).", "Our DFT code, r²SCAN single point with density of states (11 atoms, 135 k-points, 1,080-point k-mesh for the density of states): 12 s on 16 vCPUs (AMD EPYC).", "Our DFT code, r²SCAN+SOC single point with density of states (11 atoms, 135 k-points, 1,080-point k-mesh for the density of states): 36 s on 16 vCPUs (AMD EPYC).", "Together these used 57 vCPU-minutes."]}}